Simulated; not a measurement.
{"material": "Hf₂Ga₃ on Ge(111)", "family": "metallic compounds on silicon and germanium", "design": {"semiconductor": "Ge", "face": "(111)", "contact": "Hf2Ga3"}, "name": "Hf₂Ga₃ on Ge(111)", "semiconductor": "Ge", "semiconductor_face": "(111)", "contact": "Hf2Ga3", "contact_structure": "relaxed from COD 1522706", "contact_space_group": "Fdd2", "spin": "none, so any magnetic order is left out", "terminating_element": null, "segregated_element": null, "method": "Periodic cells of alternating semiconductor and contact, each with two interfaces and its own orientation of the contact, which takes the strain. The learned potential PET-MAD chose each cell's endings and arrangement. Our DFT code then relaxed all but the semiconductor's middle in r²SCAN (PAW, 480 eV). A barrier joins r²SCAN's Fermi level to the bulk's HSE06 band edges through the electrostatic potential in that middle, with spin–orbit coupling in the valence edge. It and the interface energy are means of the cell's two interfaces. The interface energy is against the bulk semiconductor and the strained contact, whose strain energy is the learned potential's, at the chemical potentials given, and against the pure element for any added atoms. A relaxation has settled once its forces are under 0.12 eV/Å and the next step promises under 0.03 eV, or once they are under 0.35 eV/Å and two steps have gained under 0.03 eV.", "check_against_measurements": {"summary": "This method failed its comparison with measurements on such contacts. Against published barriers of 12 compound contacts on Si and Ge, half of them sputtered nitrides and most with one reading, it was 0.30 eV off (root mean square). The difference between two contacts was 0.36 eV off, which is worse than the 0.26 eV of predicting none, and had the right sign in only 7 of 18 pairs that differ by 0.2 eV or more. Three of the nitrides, including the worst miss, had an amorphous layer at the interface, which the calculation lacks, but it fails without them too. SiGe and interface energies are unchecked. So these values are this method's, and aren't known to be a real contact's.", "properties": {}}, "known_limit": "In the comparison with measurements, six of the seven contacts on Ge whose electron barriers were calculated under 0.35 eV measure 0.49 to 0.60 eV. So a low calculated electron barrier on Ge, or a high one for holes, is probably not a real contact's.", "notes": ["every interface is clean and at 0 K; the search lets the outer 3 to 4 Å of each crystal mix, which for a reactive metal can take up most or all of the contact, as that may be only 11 Å thick", "the search is short and can miss the lowest arrangement, and the barriers have no image lowering or band bending", "the k-mesh is shifted to leave out the zone's centre, so states at a band's very edge aren't sampled; a negative barrier means that the Fermi level lies in the band, and its size is rough", "VASP supplied the band edges' small steps from the k-mesh to the true extrema, and the spin–orbit shift"], "caution": "Some of these results are doubtful; see the notes after them.", "electron_barrier_eV": 0.57, "hole_barrier_eV": 0.08, "hse06_band_gap_eV": 0.65, "interface_energy_J_per_m2": 0.91, "values_are": "means over the cells", "cells_without_a_result": 0, "barrier_standard_error_eV": 0.08, "barrier_standard_error_is": "from the difference between a cell's two interfaces", "chemical_potentials_against_the_elements_eV": {"Ge": 0.0, "Hf": -0.7, "Ga": -0.47}, "cells": [{"contact_face": "(100)", "contact_strains_percent": [2.0, -1.7], "area_angstrom2": 111.6, "formula": "Ga46Ge120Hf33", "electron_barrier_eV": 0.61, "hole_barrier_eV": 0.04, "interface_energy_J_per_m2": 1.03, "rough_electron_barriers_at_the_semiconductors_upper_and_lower_faces_from_the_field_in_its_middle_eV": [0.82, 0.4], "k_mesh": [4, 4, 1], "largest_force_eV_per_angstrom": 0.098, "relaxation_settled": true, "thickest_mixed_layer_angstrom": 0.1, "contact_atoms": 79, "contact_atoms_over_3.6_angstrom_from_the_semiconductors": 43, "structure_from_the_learned_potential": {"lattice_angstrom": [[-2.007, 10.427, 0.0], [-10.033, -3.476, 0.0], [3.323, 0.635, 37.351]], "species": ["Ga", "Ga", "Ga", "Ga", "Hf", "Hf", "Ga", "Hf", "Ga", "Hf", "Hf", "Hf", "Ga", "Ga", "Ga", "Ga", "Ga", "Ga", "Ge", "Ga", "Hf", "Hf", "Hf", "Ga", "Ge", "Ge", "Ge", "Ge", "Ge", "Ge", "Ge", "Ge", "Ge", "Ge", "Ge", "Ge", "Ge", "Ge", "Ge", "Ge", "Ge", "Ge", "Ge", "Ge", "Ge", "Ge", "Ge", "Ge", "Ge", "Ge", "Ge", "Ge", "Ge", "Ge", "Ge", "Ge", "Ge", "Ge", "Ge", "Ge", "Ge", "Ge", "Ge", "Ge", "Ge", "Ge", "Ge", "Ge", "Ge", "Ge", "Ge", "Ge", "Ge", "Ge", "Ge", "Ge", "Ge", "Ge", "Ge", "Ge", "Ge", "Ge", "Ge", "Ge", "Ge", "Ge", "Ge", "Ge", "Ge", "Ge", "Ge", "Ge", "Ge", "Ge", "Ge", "Ge", "Ge", "Ge", "Ge", "Ge", "Ge", "Ge", "Ge", "Ge", "Ge", "Ge", "Ge", "Ge", "Ge", "Ge", "Ge", "Ge", "Ge", "Ge", "Ge", "Ge", "Ge", "Ge", "Ge", "Ge", "Ge", "Ge", "Ge", "Ge", "Ge", "Ge", "Ge", "Ge", "Ge", "Ge", "Ge", "Ge", "Ge", "Ge", "Ge", "Ge", "Ge", "Ge", "Ge", "Ge", "Ge", "Ge", "Ge", "Ga", "Ga", "Hf", "Hf", "Hf", "Ga", "Ga", "Ga", "Hf", "Hf", "Hf", "Ga", "Ga", "Ga", "Ga", "Ga", "Hf", "Hf", "Ga", "Hf", "Ga", "Ga", "Ga", "Hf", "Hf", "Hf", "Ga", "Ga", "Ga", "Hf", "Hf", "Hf", "Ga", "Ga", "Ga", "Ga", "Ga", "Ga", "Hf", "Hf", "Hf", "Ga", "Ga", "Ga", "Hf", "Hf", "Hf", "Ga", "Ga", "Ga", "Ga", "Ga", "Ga", "Hf", "Hf", "Hf"], "cartesian_positions_angstrom": [[-3.393, 5.522, -16.875], [-6.032, 0.889, -16.862], [-10.722, 6.645, -16.773], [-8.485, -0.028, -16.371], [-0.736, 1.751, -16.268], [-8.123, 2.871, -16.276], [-3.17, 9.264, -16.284], [-5.422, 7.538, -16.23], [-5.866, 4.637, -16.245], [-1.699, 6.927, -15.198], [-7.012, -2.253, -15.203], [-4.43, 2.371, -15.123], [-2.163, 3.993, -15.114], [-4.774, -0.573, -15.026], [-9.489, 5.14, -14.846], [-9.828, 1.392, -14.656], [-2.478, 0.391, -14.608], [-7.133, 6.184, -14.505], [-9.247, -1.093, -14.027], [-3.844, 8.189, -14.001], [-4.337, 5.399, -13.973], [-7.11, 0.731, -13.979], [-11.767, 6.638, -13.956], [-6.695, 3.524, -13.941], [-1.961, 5.831, -12.305], [-4.14, 2.386, -12.274], [-6.033, -1.181, -12.177], [-10.004, 5.781, -12.06], [-6.108, 5.745, -11.884], [-4.013, 9.374, -11.832], [-7.965, 2.353, -11.835], [-10.028, -1.172, -11.703], [-2.1, 3.513, -11.268], [-4.098, 0.093, -11.212], [-3.964, 6.953, -11.165], [-10.057, 3.473, -11.179], [-8.077, 6.997, -11.13], [-7.956, -0.034, -11.001], [-11.999, 6.925, -10.951], [-5.974, 3.463, -10.91], [-2.013, 3.495, -8.741], [-4.02, 0.004, -8.703], [-4.018, 6.914, -8.662], [-10.04, 3.46, -8.68], [-8.015, 6.967, -8.642], [-7.988, 0.024, -8.557], [-2.006, 10.404, -8.515], [-5.992, 3.484, -8.494], [-2.034, 1.187, -7.818], [-6.003, 8.12, -7.811], [-10.047, 1.152, -7.81], [-8.043, 4.639, -7.798], [-2.011, 8.06, -7.79], [-3.973, 4.631, -7.771], [-8.005, -2.311, -7.778], [-5.978, 1.156, -7.76], [-8.027, -2.317, -5.325], [-10.033, 1.158, -5.325], [-6.02, 8.11, -5.325], [-6.02, 1.158, -5.325], [-8.027, 4.634, -5.325], [-2.007, 8.11, -5.325], [-2.007, 1.158, -5.325], [-4.013, 4.634, -5.325], [-6.02, -1.158, -4.506], [-8.027, 2.317, -4.506], [-4.013, 9.268, -4.506], [-4.013, 2.317, -4.506], [-6.02, 5.793, -4.506], [-10.033, 5.793, -4.506], [-10.033, -1.158, -4.506], [-2.007, 5.793, -4.506], [-6.02, -1.158, -2.048], [-8.027, 2.317, -2.048], [-4.013, 9.268, -2.048], [-4.013, 2.317, -2.048], [-6.02, 5.793, -2.048], [-10.033, 5.793, -2.048], [-10.033, -1.158, -2.048], [-2.007, 5.793, -2.048], [-4.013, 0.0, -1.229], [-6.02, 3.476, -1.229], [-2.007, 10.427, -1.229], [-2.007, 3.476, -1.229], [-4.013, 6.951, -1.229], [-8.027, 6.951, -1.229], [-8.027, 0.0, -1.229], [-10.033, 3.476, -1.229], [-4.013, 0.0, 1.229], [-6.02, 3.476, 1.229], [-2.007, 10.427, 1.229], [-2.007, 3.476, 1.229], [-4.013, 6.951, 1.229], [-8.027, 6.951, 1.229], [-8.027, 0.0, 1.229], [-10.033, 3.476, 1.229], [-2.007, 1.158, 2.048], [-4.013, 4.634, 2.048], [-8.027, -2.317, 2.048], [-10.033, 1.158, 2.048], [-2.007, 8.11, 2.048], [-6.02, 8.11, 2.048], [-6.02, 1.158, 2.048], [-8.027, 4.634, 2.048], [-2.007, 1.158, 4.506], [-4.013, 4.634, 4.506], [-8.027, -2.317, 4.506], [-10.033, 1.158, 4.506], [-2.007, 8.11, 4.506], [-6.02, 8.11, 4.506], [-6.02, 1.158, 4.506], [-8.027, 4.634, 4.506], [-10.033, -1.158, 5.325], [-2.007, 5.793, 5.325], [-6.02, -1.158, 5.325], [-8.027, 2.317, 5.325], [-10.033, 5.793, 5.325], [-4.013, 9.268, 5.325], [-4.013, 2.317, 5.325], [-6.02, 5.793, 5.325], [-4.08, 2.32, 7.72], [-9.956, -1.128, 7.749], [-2.012, 5.795, 7.776], [-6.024, 5.7, 7.767], [-6.012, -1.116, 7.813], [-4.084, 9.308, 7.834], [-10.008, 5.792, 7.841], [-7.897, 2.24, 7.868], [-2.02, 3.421, 8.396], [-4.072, 6.941, 8.557], [-9.97, 3.405, 8.547], [-0.033, 0.038, 8.581], [-7.941, 6.975, 8.628], [-4.05, 0.092, 8.781], [-5.929, 3.481, 8.875], [-7.993, -0.092, 8.899], [-2.569, 3.009, 10.692], [-10.167, 3.711, 10.958], [-9.912, -2.772, 10.991], [-4.385, 6.634, 11.016], [-7.717, 7.771, 10.998], [-7.008, 1.637, 11.173], [-4.471, 0.706, 11.343], [-2.22, 5.342, 11.656], [-9.8, 6.335, 11.663], [-5.067, 3.516, 11.625], [-7.801, -1.014, 11.69], [-2.371, 8.283, 11.952], [-6.35, 5.882, 12.444], [-9.081, 1.281, 12.595], [-1.722, 0.16, 12.617], [-5.719, 8.701, 12.727], [-0.97, 2.887, 12.796], [-8.291, 4.014, 12.813], [-6.331, 2.011, 13.676], [-9.018, -2.653, 13.687], [-3.696, 6.577, 13.721], [-6.019, -0.481, 13.929], [-3.308, 4.109, 13.949], [-8.316, 7.145, 14.04], [-10.992, 2.552, 14.1], [-10.62, 5.314, 14.07], [-3.663, 1.354, 14.112], [-0.996, 1.266, 15.127], [-8.331, 2.424, 15.133], [-5.693, 7.107, 15.098], [-5.988, 4.335, 15.061], [-3.314, 8.91, 15.063], [-8.689, -0.365, 15.102], [-1.409, 3.83, 15.744], [-8.728, 4.988, 15.761], [-4.081, -0.821, 15.732], [-10.753, 7.017, 16.476], [-6.073, 1.194, 16.415], [-3.412, 5.851, 16.459], [-3.82, 2.964, 16.406], [-11.162, 4.104, 16.428], [-6.48, -1.692, 16.377], [-7.464, 3.516, 17.432], [-4.801, 8.162, 17.429], [-10.176, -1.1, 17.438], [-2.407, 0.649, 17.44], [-9.766, 1.814, 17.447], [-7.07, 6.447, 17.444], [-7.764, -0.257, 18.109], [-5.076, 4.402, 18.145], [-2.405, 9.02, 18.127], [-2.322, 3.683, 18.76], [-9.663, 4.834, 18.755], [-4.974, -0.995, 18.749], [-4.632, 1.857, 18.735], [-1.97, 6.502, 18.78], [-9.28, 7.653, 18.767], [-9.677, 0.16, 19.822], [-6.982, 4.806, 19.82], [-4.294, 9.448, 19.82], [-4.684, 6.627, 19.773], [-10.01, -2.657, 19.722], [-7.36, 1.971, 19.747]]}, "structure_relaxed_in_r2scan": {"lattice_angstrom": [[-2.007, 10.427, 0.0], [-10.033, -3.476, 0.0], [3.329, 0.603, 37.291]], "species": ["Ga", "Ga", "Ga", "Ga", "Hf", "Hf", "Ga", "Hf", "Ga", "Hf", "Hf", "Hf", "Ga", "Ga", "Ga", "Ga", "Ga", "Ga", "Ge", "Ga", "Hf", "Hf", "Hf", "Ga", "Ge", "Ge", "Ge", "Ge", "Ge", "Ge", "Ge", "Ge", "Ge", "Ge", "Ge", "Ge", "Ge", "Ge", "Ge", "Ge", "Ge", "Ge", "Ge", "Ge", "Ge", "Ge", "Ge", "Ge", "Ge", "Ge", "Ge", "Ge", "Ge", "Ge", "Ge", "Ge", "Ge", "Ge", "Ge", "Ge", "Ge", "Ge", "Ge", "Ge", "Ge", "Ge", "Ge", "Ge", "Ge", "Ge", "Ge", "Ge", "Ge", "Ge", "Ge", "Ge", "Ge", "Ge", "Ge", "Ge", "Ge", "Ge", "Ge", "Ge", "Ge", "Ge", "Ge", "Ge", "Ge", "Ge", "Ge", "Ge", "Ge", "Ge", "Ge", "Ge", "Ge", "Ge", "Ge", "Ge", "Ge", "Ge", "Ge", "Ge", "Ge", "Ge", "Ge", "Ge", "Ge", "Ge", "Ge", "Ge", "Ge", "Ge", "Ge", "Ge", "Ge", "Ge", "Ge", "Ge", "Ge", "Ge", "Ge", "Ge", "Ge", "Ge", "Ge", "Ge", "Ge", "Ge", "Ge", "Ge", "Ge", "Ge", "Ge", "Ge", "Ge", "Ge", "Ge", "Ge", "Ge", "Ge", "Ge", "Ga", "Ga", "Hf", "Hf", "Hf", "Ga", "Ga", "Ga", "Hf", "Hf", "Hf", "Ga", "Ga", "Ga", "Ga", "Ga", "Hf", "Hf", "Ga", "Hf", "Ga", "Ga", "Ga", "Hf", "Hf", "Hf", "Ga", "Ga", "Ga", "Hf", "Hf", "Hf", "Ga", "Ga", "Ga", "Ga", "Ga", "Ga", "Hf", "Hf", "Hf", "Ga", "Ga", "Ga", "Hf", "Hf", "Hf", "Ga", "Ga", "Ga", "Ga", "Ga", "Ga", "Hf", "Hf", "Hf"], "cartesian_positions_angstrom": [[-3.382, 5.558, -16.818], [-6.033, 0.902, -16.901], [-10.72, 6.692, -16.766], [-8.464, 0.031, -16.303], [-0.717, 1.808, -16.261], [-8.116, 2.939, -16.25], [-3.13, 9.305, -16.228], [-5.4, 7.591, -16.202], [-5.834, 4.687, -16.169], [-1.656, 6.938, -15.151], [-7.014, -2.221, -15.138], [-4.423, 2.37, -15.132], [-2.136, 3.985, -15.086], [-4.754, -0.527, -15.055], [-9.44, 5.185, -14.827], [-9.8, 1.429, -14.573], [-2.476, 0.449, -14.616], [-7.096, 6.27, -14.474], [-9.255, -1.094, -14.001], [-3.819, 8.2, -14.012], [-4.262, 5.415, -13.871], [-7.066, 0.72, -13.882], [-11.778, 6.666, -13.881], [-6.659, 3.542, -13.937], [-1.925, 5.854, -12.334], [-4.126, 2.372, -12.266], [-6.072, -1.254, -12.177], [-9.997, 5.776, -12.051], [-6.192, 5.668, -11.905], [-4.026, 9.366, -11.845], [-8.016, 2.326, -11.847], [-10.03, -1.156, -11.691], [-2.106, 3.536, -11.256], [-4.13, 0.07, -11.212], [-3.984, 6.93, -11.191], [-10.062, 3.483, -11.141], [-8.095, 6.969, -11.07], [-7.952, -0.055, -10.97], [-12.002, 6.927, -10.948], [-5.989, 3.401, -10.909], [-2.022, 3.487, -8.731], [-4.028, -0.007, -8.704], [-4.056, 6.894, -8.66], [-10.051, 3.448, -8.654], [-8.022, 6.949, -8.604], [-7.992, 0.018, -8.53], [-2.018, 10.399, -8.51], [-6.013, 3.47, -8.49], [-2.043, 1.178, -7.828], [-6.019, 8.119, -7.812], [-10.055, 1.142, -7.81], [-8.051, 4.626, -7.79], [-2.03, 8.053, -7.804], [-3.989, 4.613, -7.771], [-8.014, -2.324, -7.777], [-5.98, 1.147, -7.754], [-8.027, -2.317, -5.325], [-10.033, 1.158, -5.325], [-6.02, 8.11, -5.325], [-6.02, 1.158, -5.325], [-8.027, 4.634, -5.325], [-2.007, 8.11, -5.325], [-2.007, 1.158, -5.325], [-4.013, 4.634, -5.325], [-6.02, -1.158, -4.506], [-8.027, 2.317, -4.506], [-4.013, 9.268, -4.506], [-4.013, 2.317, -4.506], [-6.02, 5.793, -4.506], [-10.033, 5.793, -4.506], [-10.033, -1.158, -4.506], [-2.007, 5.793, -4.506], [-6.02, -1.158, -2.048], [-8.027, 2.317, -2.048], [-4.013, 9.268, -2.048], [-4.013, 2.317, -2.048], [-6.02, 5.793, -2.048], [-10.033, 5.793, -2.048], [-10.033, -1.158, -2.048], [-2.007, 5.793, -2.048], [-4.013, 0.0, -1.229], [-6.02, 3.476, -1.229], [-2.007, 10.427, -1.229], [-2.007, 3.476, -1.229], [-4.013, 6.951, -1.229], [-8.027, 6.951, -1.229], [-8.027, 0.0, -1.229], [-10.033, 3.476, -1.229], [-4.013, 0.0, 1.229], [-6.02, 3.476, 1.229], [-2.007, 10.427, 1.229], [-2.007, 3.476, 1.229], [-4.013, 6.951, 1.229], [-8.027, 6.951, 1.229], [-8.027, 0.0, 1.229], [-10.033, 3.476, 1.229], [-2.007, 1.158, 2.048], [-4.013, 4.634, 2.048], [-8.027, -2.317, 2.048], [-10.033, 1.158, 2.048], [-2.007, 8.11, 2.048], [-6.02, 8.11, 2.048], [-6.02, 1.158, 2.048], [-8.027, 4.634, 2.048], [-2.007, 1.158, 4.506], [-4.013, 4.634, 4.506], [-8.027, -2.317, 4.506], [-10.033, 1.158, 4.506], [-2.007, 8.11, 4.506], [-6.02, 8.11, 4.506], [-6.02, 1.158, 4.506], [-8.027, 4.634, 4.506], [-10.033, -1.158, 5.325], [-2.007, 5.793, 5.325], [-6.02, -1.158, 5.325], [-8.027, 2.317, 5.325], [-10.033, 5.793, 5.325], [-4.013, 9.268, 5.325], [-4.013, 2.317, 5.325], [-6.02, 5.793, 5.325], [-4.088, 2.318, 7.717], [-9.963, -1.135, 7.746], [-2.013, 5.785, 7.781], [-6.03, 5.695, 7.764], [-6.035, -1.137, 7.809], [-4.089, 9.302, 7.854], [-10.022, 5.782, 7.845], [-7.887, 2.235, 7.862], [-2.026, 3.402, 8.382], [-4.073, 6.926, 8.528], [-9.966, 3.388, 8.544], [-0.034, 0.032, 8.575], [-7.953, 6.957, 8.618], [-4.076, 0.075, 8.741], [-5.925, 3.488, 8.869], [-8.001, -0.098, 8.879], [-2.58, 3.096, 10.7], [-10.178, 3.673, 10.978], [-9.88, -2.722, 10.977], [-4.314, 6.712, 10.992], [-7.76, 7.675, 11.03], [-7.03, 1.637, 11.206], [-4.559, 0.653, 11.301], [-2.199, 5.38, 11.717], [-9.827, 6.302, 11.675], [-5.101, 3.484, 11.629], [-7.75, -0.984, 11.678], [-2.327, 8.313, 11.998], [-6.304, 5.886, 12.339], [-9.089, 1.318, 12.593], [-1.722, 0.166, 12.542], [-5.686, 8.701, 12.721], [-0.97, 2.921, 12.776], [-8.233, 4.033, 12.797], [-6.343, 1.989, 13.708], [-9.028, -2.675, 13.662], [-3.682, 6.584, 13.736], [-5.991, -0.49, 13.919], [-3.327, 4.124, 13.958], [-8.28, 7.117, 14.01], [-10.985, 2.572, 14.133], [-10.602, 5.324, 14.083], [-3.654, 1.346, 14.018], [-0.996, 1.286, 15.102], [-8.32, 2.444, 15.131], [-5.681, 7.13, 15.085], [-6.006, 4.37, 15.054], [-3.313, 8.94, 15.038], [-8.683, -0.338, 15.046], [-1.422, 3.832, 15.732], [-8.738, 4.99, 15.771], [-4.081, -0.798, 15.701], [-10.751, 7.036, 16.479], [-6.068, 1.205, 16.421], [-3.403, 5.877, 16.473], [-3.824, 2.971, 16.363], [-11.162, 4.127, 16.426], [-6.472, -1.684, 16.334], [-7.473, 3.514, 17.427], [-4.816, 8.178, 17.423], [-10.176, -1.082, 17.408], [-2.417, 0.675, 17.41], [-9.776, 1.835, 17.407], [-7.07, 6.456, 17.428], [-7.771, -0.25, 18.091], [-5.09, 4.399, 18.094], [-2.422, 9.019, 18.099], [-2.321, 3.717, 18.742], [-9.654, 4.851, 18.758], [-4.972, -0.963, 18.746], [-4.654, 1.872, 18.722], [-1.949, 6.522, 18.774], [-9.272, 7.674, 18.738], [-9.692, 0.179, 19.79], [-6.976, 4.813, 19.794], [-4.3, 9.437, 19.802], [-4.654, 6.612, 19.749], [-9.987, -2.66, 19.684], [-7.349, 1.979, 19.767]]}}, {"contact_face": "(111)", "contact_strains_percent": [-1.2, -3.6], "area_angstrom2": 111.6, "formula": "Ga59Ge123Hf48", "electron_barrier_eV": 0.57, "hole_barrier_eV": 0.08, "interface_energy_J_per_m2": 0.81, "rough_electron_barriers_at_the_semiconductors_upper_and_lower_faces_from_the_field_in_its_middle_eV": [0.76, 0.38], "depth_of_the_deepest_atom_whose_bonding_differs_from_the_bulks_angstrom": 4.1, "k_mesh": [4, 2, 1], "largest_force_eV_per_angstrom": 0.059, "relaxation_settled": true, "thickest_mixed_layer_angstrom": 2.3, "contact_atoms": 107, "contact_atoms_over_3.6_angstrom_from_the_semiconductors": 75, "structure_from_the_learned_potential": {"lattice_angstrom": [[8.027, 0.0, 0.0], [0.0, 13.902, 0.0], [-1.235, -6.5, 41.12]], "species": ["Ga", "Ga", "Ga", "Hf", "Hf", "Hf", "Ga", "Ga", "Ga", "Ga", "Ga", "Ga", "Hf", "Hf", "Hf", "Ga", "Ga", "Ga", "Hf", "Hf", "Hf", "Ga", "Ge", "Hf", "Hf", "Hf", "Ga", "Ge", "Ge", "Ge", "Ge", "Ge", "Ge", "Ge", "Ge", "Ge", "Ge", "Ge", "Ge", "Hf", "Ge", "Ge", "Ge", "Ge", "Ge", "Ge", "Ge", "Ge", "Ge", "Ge", "Ge", "Ge", "Ge", "Ge", "Ge", "Ge", "Ge", "Ge", "Ge", "Ge", "Ge", "Ge", "Ge", "Ge", "Ge", "Ge", "Ge", "Ge", "Ge", "Ge", "Ge", "Ge", "Ge", "Ge", "Ge", "Ge", "Ge", "Ge", "Ge", "Ge", "Ge", "Ge", "Ge", "Ge", "Ge", "Ge", "Ge", "Ge", "Ge", "Ge", "Ge", "Ge", "Ge", "Ge", "Ge", "Ge", "Ge", "Ge", "Ge", "Ge", "Ge", "Ge", "Ge", "Ge", "Ge", "Ge", "Ge", "Ge", "Ge", "Ge", "Ge", "Ge", "Ge", "Ge", "Ge", "Ge", "Ge", "Ge", "Ge", "Ge", "Ge", "Ge", "Ge", "Ge", "Ge", "Ge", "Ge", "Ge", "Ge", "Ge", "Ge", "Ge", "Ge", "Ge", "Ge", "Ge", "Ge", "Ge", "Ge", "Ge", "Ge", "Ge", "Ge", "Ge", "Hf", "Hf", "Ge", "Ge", "Ge", "Ge", "Ge", "Ge", "Hf", "Hf", "Hf", "Ga", "Ga", "Ga", "Hf", "Hf", "Hf", "Ga", "Ga", "Ga", "Hf", "Hf", "Hf", "Ga", "Ga", "Ga", "Ga", "Ga", "Ga", "Hf", "Hf", "Hf", "Ga", "Ga", "Ga", "Ga", "Ga", "Ga", "Hf", "Hf", "Hf", "Ga", "Ga", "Ga", "Hf", "Hf", "Hf", "Ga", "Ga", "Ga", "Hf", "Hf", "Hf", "Ga", "Ga", "Ga", "Ga", "Ga", "Ga", "Hf", "Hf", "Hf", "Ga", "Ga", "Ga", "Ga", "Ga", "Ga", "Hf", "Hf", "Hf", "Ga", "Ga", "Ga", "Hf", "Hf", "Hf", "Ga", "Ga", "Ga", "Hf", "Hf", "Hf", "Ga", "Ga", "Ga"], "cartesian_positions_angstrom": [[7.299, 8.235, -16.012], [4.621, 3.573, -15.986], [1.95, 12.839, -15.997], [1.331, 10.093, -15.79], [3.972, 0.815, -15.757], [6.633, 5.466, -15.647], [5.258, 12.269, -15.61], [2.536, 7.64, -15.59], [7.89, 3.019, -15.585], [4.135, 9.793, -15.532], [1.376, 5.24, -15.509], [6.752, 0.595, -15.498], [1.139, 0.949, -14.136], [3.756, 5.601, -14.125], [6.485, 10.229, -14.064], [5.731, 7.513, -13.993], [3.095, 2.934, -13.761], [0.404, 12.186, -13.793], [3.263, 11.805, -13.79], [5.893, 2.687, -13.683], [0.484, 7.347, -13.665], [3.655, 0.621, -13.04], [1.085, 9.909, -13.012], [0.789, 4.092, -13.002], [6.108, 13.363, -12.967], [3.516, 8.738, -12.958], [6.297, 5.238, -12.727], [7.694, 1.812, -11.945], [2.258, 6.401, -11.887], [6.419, 8.705, -11.714], [5.162, 11.03, -11.711], [2.113, 12.909, -11.636], [4.724, 6.782, -11.202], [7.827, 6.536, -11.087], [4.972, 3.128, -11.068], [2.623, 10.394, -11.021], [2.645, 4.145, -10.931], [7.809, 13.475, -10.868], [4.705, 0.607, -10.831], [2.023, 1.556, -10.722], [5.99, 10.459, -8.983], [5.931, 3.464, -8.733], [4.134, 6.896, -8.699], [8.002, 6.93, -8.621], [4.011, 13.875, -8.541], [2.039, 10.417, -8.593], [1.981, 3.587, -8.547], [7.977, 13.888, -8.481], [2.071, 8.045, -7.869], [6.025, 8.201, -7.833], [7.974, 11.517, -7.822], [1.997, 1.193, -7.792], [4.075, 11.531, -7.789], [7.926, 4.626, -7.798], [5.979, 1.214, -7.742], [4.04, 4.642, -7.729], [6.02, 8.11, -5.325], [2.007, 8.11, -5.325], [8.027, 11.585, -5.325], [6.02, 1.158, -5.325], [4.013, 11.585, -5.325], [2.007, 1.158, -5.325], [8.027, 4.634, -5.325], [4.013, 4.634, -5.325], [0.0, 9.268, -4.506], [4.013, 9.268, -4.506], [2.007, 12.744, -4.506], [0.0, 2.317, -4.506], [6.02, 12.744, -4.506], [4.013, 2.317, -4.506], [2.007, 5.793, -4.506], [6.02, 5.793, -4.506], [8.027, 9.268, -2.048], [4.013, 9.268, -2.048], [2.007, 12.744, -2.048], [8.027, 2.317, -2.048], [6.02, 12.744, -2.048], [4.013, 2.317, -2.048], [2.007, 5.793, -2.048], [6.02, 5.793, -2.048], [2.007, 10.427, -1.229], [6.02, 10.427, -1.229], [4.013, 13.902, -1.229], [2.007, 3.476, -1.229], [0.0, 13.902, -1.229], [6.02, 3.476, -1.229], [4.013, 6.951, -1.229], [0.0, 6.951, -1.229], [2.007, 10.427, 1.229], [6.02, 10.427, 1.229], [4.013, 13.902, 1.229], [2.007, 3.476, 1.229], [8.027, 13.902, 1.229], [6.02, 3.476, 1.229], [4.013, 6.951, 1.229], [8.027, 6.951, 1.229], [4.013, 11.585, 2.048], [0.0, 11.585, 2.048], [6.02, 1.158, 2.048], [4.013, 4.634, 2.048], [2.007, 1.158, 2.048], [0.0, 4.634, 2.048], [6.02, 8.11, 2.048], [2.007, 8.11, 2.048], [4.013, 11.585, 4.506], [8.027, 11.585, 4.506], [6.02, 1.158, 4.506], [4.013, 4.634, 4.506], [2.007, 1.158, 4.506], [8.027, 4.634, 4.506], [6.02, 8.11, 4.506], [2.007, 8.11, 4.506], [6.02, 12.744, 5.325], [2.007, 12.744, 5.325], [0.0, 2.317, 5.325], [6.02, 5.793, 5.325], [4.013, 2.317, 5.325], [2.007, 5.793, 5.325], [0.0, 9.268, 5.325], [4.013, 9.268, 5.325], [2.023, 12.682, 7.712], [4.017, 2.375, 7.757], [6.02, 5.721, 7.753], [8.003, 9.275, 7.794], [2.044, 5.87, 7.797], [6.074, 12.764, 7.826], [4.0, 9.187, 7.824], [7.949, 2.326, 7.905], [3.997, 0.019, 8.457], [1.995, 3.539, 8.569], [5.972, 10.421, 8.582], [2.001, 10.392, 8.65], [7.998, 6.934, 8.673], [0.113, 13.856, 8.712], [4.129, 6.908, 8.801], [5.933, 3.474, 8.868], [3.02, 4.36, 10.693], [7.44, 5.51, 10.745], [3.308, 13.702, 10.796], [0.834, 13.18, 11.038], [1.254, 10.615, 11.061], [5.979, 10.235, 11.069], [5.325, 6.722, 11.277], [3.272, 2.026, 11.694], [5.5, 3.704, 11.701], [7.916, 8.191, 11.799], [2.597, 8.127, 11.974], [6.62, 1.265, 12.01], [5.226, 12.621, 12.06], [3.676, 10.64, 12.107], [1.477, 5.863, 12.128], [0.083, 3.369, 12.271], [4.939, 8.486, 13.344], [7.604, 13.12, 13.459], [2.354, 3.765, 13.559], [4.388, 5.785, 13.56], [7.033, 10.419, 13.642], [1.652, 1.151, 13.676], [7.196, 5.478, 13.896], [4.477, 0.848, 13.917], [1.737, 10.043, 13.948], [2.281, 12.712, 14.189], [7.536, 8.085, 14.498], [4.965, 3.497, 14.498], [2.047, 6.898, 14.603], [4.678, 11.502, 14.629], [7.373, 2.212, 14.667], [3.554, 8.893, 15.722], [6.2, 13.516, 15.756], [0.859, 4.248, 15.8], [5.975, 9.474, 16.088], [0.653, 0.171, 16.109], [3.313, 4.844, 16.116], [5.254, 6.771, 16.25], [7.912, 11.399, 16.306], [2.585, 2.149, 16.333], [3.752, 13.574, 16.457], [6.471, 4.316, 16.498], [1.123, 8.942, 16.504], [2.628, 11.194, 16.546], [8.009, 6.55, 16.566], [5.335, 1.902, 16.597], [7.77, 2.256, 17.941], [5.072, 11.527, 17.922], [2.418, 6.892, 17.925], [7.111, 13.471, 18.254], [4.434, 8.84, 18.244], [1.784, 4.203, 18.279], [1.838, 13.121, 18.464], [7.189, 8.501, 18.461], [4.526, 3.867, 18.469], [2.258, 1.847, 19.076], [7.609, 11.127, 19.06], [4.951, 6.504, 19.04], [4.731, 0.645, 19.082], [2.06, 9.927, 19.082], [7.418, 5.294, 19.069], [3.615, 11.895, 20.216], [0.945, 7.265, 20.206], [6.289, 2.62, 20.215], [6.028, 12.535, 20.622], [3.355, 7.91, 20.62], [0.678, 3.28, 20.614], [8.015, 0.552, 20.839], [5.337, 9.821, 20.837], [2.67, 5.191, 20.849], [1.196, 11.982, 21.013], [6.556, 7.356, 21.006], [3.878, 2.714, 21.005], [2.754, 0.291, 21.103], [0.077, 9.568, 21.097], [5.436, 4.941, 21.08], [5.189, 0.667, 22.42], [2.491, 9.945, 22.449], [7.855, 5.308, 22.429], [4.506, 11.899, 22.803], [1.834, 7.257, 22.763], [7.189, 2.623, 22.75], [7.262, 11.56, 22.983], [4.599, 6.923, 22.967], [1.917, 2.29, 22.966], [7.683, 0.29, 23.598], [5.008, 9.548, 23.6], [2.336, 4.923, 23.627], [2.101, 12.96, 23.587], [7.479, 8.343, 23.592], [4.812, 3.711, 23.555], [1.006, 10.291, 24.741], [6.379, 5.655, 24.695], [3.686, 0.994, 24.637]]}, "structure_relaxed_in_r2scan": {"lattice_angstrom": [[8.027, 0.0, 0.0], [0.0, 13.902, 0.0], [-1.234, -6.418, 41.192]], "species": ["Ga", "Ga", "Ga", "Hf", "Hf", "Hf", "Ga", "Ga", "Ga", "Ga", "Ga", "Ga", "Hf", "Hf", "Hf", "Ga", "Ga", "Ga", "Hf", "Hf", "Hf", "Ga", "Ge", "Hf", "Hf", "Hf", "Ga", "Ge", "Ge", "Ge", "Ge", "Ge", "Ge", "Ge", "Ge", "Ge", "Ge", "Ge", "Ge", "Hf", "Ge", "Ge", "Ge", "Ge", "Ge", "Ge", "Ge", "Ge", "Ge", "Ge", "Ge", "Ge", "Ge", "Ge", "Ge", "Ge", "Ge", "Ge", "Ge", "Ge", "Ge", "Ge", "Ge", "Ge", "Ge", "Ge", "Ge", "Ge", "Ge", "Ge", "Ge", "Ge", "Ge", "Ge", "Ge", "Ge", "Ge", "Ge", "Ge", "Ge", "Ge", "Ge", "Ge", "Ge", "Ge", "Ge", "Ge", "Ge", "Ge", "Ge", "Ge", "Ge", "Ge", "Ge", "Ge", "Ge", "Ge", "Ge", "Ge", "Ge", "Ge", "Ge", "Ge", "Ge", "Ge", "Ge", "Ge", "Ge", "Ge", "Ge", "Ge", "Ge", "Ge", "Ge", "Ge", "Ge", "Ge", "Ge", "Ge", "Ge", "Ge", "Ge", "Ge", "Ge", "Ge", "Ge", "Ge", "Ge", "Ge", "Ge", "Ge", "Ge", "Ge", "Ge", "Ge", "Ge", "Ge", "Ge", "Ge", "Ge", "Ge", "Ge", "Ge", "Ge", "Hf", "Hf", "Ge", "Ge", "Ge", "Ge", "Ge", "Ge", "Hf", "Hf", "Hf", "Ga", "Ga", "Ga", "Hf", "Hf", "Hf", "Ga", "Ga", "Ga", "Hf", "Hf", "Hf", "Ga", "Ga", "Ga", "Ga", "Ga", "Ga", "Hf", "Hf", "Hf", "Ga", "Ga", "Ga", "Ga", "Ga", "Ga", "Hf", "Hf", "Hf", "Ga", "Ga", "Ga", "Hf", "Hf", "Hf", "Ga", "Ga", "Ga", "Hf", "Hf", "Hf", "Ga", "Ga", "Ga", "Ga", "Ga", "Ga", "Hf", "Hf", "Hf", "Ga", "Ga", "Ga", "Ga", "Ga", "Ga", "Hf", "Hf", "Hf", "Ga", "Ga", "Ga", "Hf", "Hf", "Hf", "Ga", "Ga", "Ga", "Hf", "Hf", "Hf", "Ga", "Ga", "Ga"], "cartesian_positions_angstrom": [[7.317, 8.207, -16.02], [4.637, 3.554, -16.0], [1.936, 12.833, -16.05], [1.335, 10.1, -15.796], [3.97, 0.801, -15.767], [6.631, 5.452, -15.631], [5.242, 12.244, -15.628], [2.503, 7.621, -15.615], [7.851, 2.992, -15.621], [4.114, 9.774, -15.537], [1.37, 5.21, -15.512], [6.734, 0.57, -15.519], [1.11, 0.934, -14.167], [3.75, 5.608, -14.114], [6.441, 10.222, -14.029], [5.719, 7.528, -13.962], [3.067, 2.916, -13.837], [0.338, 12.172, -13.855], [3.208, 11.832, -13.829], [5.872, 2.688, -13.669], [0.486, 7.328, -13.641], [3.635, 0.609, -13.052], [1.035, 9.91, -13.026], [0.765, 4.047, -12.99], [6.094, 13.383, -12.949], [3.469, 8.726, -12.979], [6.285, 5.264, -12.726], [7.677, 1.81, -11.942], [2.247, 6.379, -11.848], [6.417, 8.862, -11.544], [5.07, 11.099, -11.772], [1.98, 12.965, -11.731], [4.685, 6.907, -11.149], [7.807, 6.59, -11.083], [4.983, 3.13, -11.022], [2.622, 10.489, -11.077], [2.658, 4.131, -10.959], [7.731, 13.499, -10.841], [4.667, 0.635, -10.845], [2.003, 1.583, -10.681], [6.05, 10.37, -8.955], [5.94, 3.443, -8.711], [4.149, 6.889, -8.664], [8.025, 6.914, -8.614], [4.022, 13.844, -8.567], [2.069, 10.443, -8.627], [2.001, 3.575, -8.548], [7.99, 13.88, -8.468], [2.084, 8.063, -7.889], [6.055, 8.159, -7.797], [8.005, 11.502, -7.827], [2.03, 1.174, -7.769], [4.117, 11.501, -7.806], [7.943, 4.61, -7.798], [5.979, 1.195, -7.741], [4.051, 4.628, -7.726], [6.02, 8.11, -5.325], [2.007, 8.11, -5.325], [8.027, 11.585, -5.325], [6.02, 1.158, -5.325], [4.013, 11.585, -5.325], [2.007, 1.158, -5.325], [8.027, 4.634, -5.325], [4.013, 4.634, -5.325], [0.0, 9.268, -4.506], [4.013, 9.268, -4.506], [2.007, 12.744, -4.506], [0.0, 2.317, -4.506], [6.02, 12.744, -4.506], [4.013, 2.317, -4.506], [2.007, 5.793, -4.506], [6.02, 5.793, -4.506], [8.027, 9.268, -2.048], [4.013, 9.268, -2.048], [2.007, 12.744, -2.048], [8.027, 2.317, -2.048], [6.02, 12.744, -2.048], [4.013, 2.317, -2.048], [2.007, 5.793, -2.048], [6.02, 5.793, -2.048], [2.007, 10.427, -1.229], [6.02, 10.427, -1.229], [4.013, 13.902, -1.229], [2.007, 3.476, -1.229], [0.0, 13.902, -1.229], [6.02, 3.476, -1.229], [4.013, 6.951, -1.229], [0.0, 6.951, -1.229], [2.007, 10.427, 1.229], [6.02, 10.427, 1.229], [4.013, 13.902, 1.229], [2.007, 3.476, 1.229], [8.027, 13.902, 1.229], [6.02, 3.476, 1.229], [4.013, 6.951, 1.229], [8.027, 6.951, 1.229], [4.013, 11.585, 2.048], [0.0, 11.585, 2.048], [6.02, 1.158, 2.048], [4.013, 4.634, 2.048], [2.007, 1.158, 2.048], [0.0, 4.634, 2.048], [6.02, 8.11, 2.048], [2.007, 8.11, 2.048], [4.013, 11.585, 4.506], [8.027, 11.585, 4.506], [6.02, 1.158, 4.506], [4.013, 4.634, 4.506], [2.007, 1.158, 4.506], [8.027, 4.634, 4.506], [6.02, 8.11, 4.506], [2.007, 8.11, 4.506], [6.02, 12.744, 5.325], [2.007, 12.744, 5.325], [0.0, 2.317, 5.325], [6.02, 5.793, 5.325], [4.013, 2.317, 5.325], [2.007, 5.793, 5.325], [0.0, 9.268, 5.325], [4.013, 9.268, 5.325], [2.016, 12.686, 7.708], [4.05, 2.347, 7.753], [6.047, 5.669, 7.724], [7.98, 9.252, 7.808], [2.092, 5.848, 7.8], [6.09, 12.77, 7.814], [4.006, 9.221, 7.818], [7.98, 2.326, 7.898], [4.01, 0.002, 8.447], [2.041, 3.52, 8.554], [5.973, 10.444, 8.578], [1.977, 10.393, 8.633], [8.018, 6.881, 8.605], [0.12, 13.863, 8.691], [4.198, 6.932, 8.712], [5.962, 3.452, 8.859], [3.023, 4.366, 10.689], [7.367, 5.617, 10.765], [3.323, 13.737, 10.786], [0.856, 13.235, 11.019], [1.312, 10.624, 11.068], [6.027, 10.281, 11.062], [5.206, 6.844, 11.151], [3.282, 2.058, 11.678], [5.534, 3.726, 11.674], [7.913, 8.264, 11.834], [2.568, 8.078, 12.078], [6.58, 1.257, 12.058], [5.193, 12.626, 12.09], [3.721, 10.607, 12.13], [1.441, 5.83, 12.132], [0.102, 3.272, 12.253], [4.942, 8.456, 13.368], [7.616, 13.067, 13.431], [2.35, 3.747, 13.554], [4.388, 5.752, 13.54], [7.021, 10.369, 13.687], [1.643, 1.121, 13.75], [7.201, 5.429, 13.888], [4.442, 0.842, 13.9], [1.734, 10.025, 13.929], [2.275, 12.674, 14.22], [7.508, 8.021, 14.522], [4.938, 3.473, 14.531], [2.054, 6.874, 14.617], [4.696, 11.482, 14.626], [7.365, 2.191, 14.675], [3.546, 8.88, 15.747], [6.214, 13.513, 15.753], [0.859, 4.216, 15.819], [5.991, 9.455, 16.105], [0.684, 0.147, 16.116], [3.323, 4.831, 16.136], [5.248, 6.76, 16.277], [7.915, 11.398, 16.318], [2.586, 2.137, 16.369], [3.727, 13.56, 16.442], [6.45, 4.303, 16.505], [1.096, 8.926, 16.494], [2.625, 11.181, 16.556], [8.001, 6.518, 16.574], [5.324, 1.866, 16.622], [7.755, 2.252, 17.953], [5.054, 11.536, 17.924], [2.396, 6.9, 17.944], [7.101, 13.474, 18.271], [4.427, 8.842, 18.272], [1.77, 4.213, 18.306], [1.829, 13.12, 18.482], [7.179, 8.495, 18.482], [4.51, 3.853, 18.487], [2.246, 1.84, 19.096], [7.59, 11.118, 19.071], [4.927, 6.488, 19.058], [4.731, 0.655, 19.127], [2.058, 9.938, 19.098], [7.409, 5.301, 19.102], [3.614, 11.908, 20.245], [0.932, 7.275, 20.242], [6.287, 2.634, 20.251], [6.037, 12.556, 20.659], [3.36, 7.936, 20.644], [0.694, 3.296, 20.642], [8.019, 0.569, 20.88], [5.346, 9.846, 20.882], [2.676, 5.22, 20.892], [1.177, 12.0, 21.023], [6.529, 7.369, 21.02], [3.856, 2.734, 21.025], [2.752, 0.308, 21.15], [0.076, 9.59, 21.124], [5.431, 4.955, 21.118], [5.171, 0.71, 22.474], [2.474, 9.987, 22.483], [7.843, 5.342, 22.469], [4.485, 11.95, 22.826], [1.813, 7.312, 22.787], [7.175, 2.668, 22.791], [7.242, 11.601, 23.023], [4.572, 6.972, 22.994], [1.901, 2.339, 23.016], [7.667, 0.326, 23.632], [4.972, 9.59, 23.632], [2.324, 4.971, 23.664], [2.086, 13.007, 23.648], [7.454, 8.407, 23.617], [4.8, 3.749, 23.609], [1.002, 10.346, 24.762], [6.364, 5.731, 24.707], [3.679, 1.048, 24.698]]}}, {"contact_face": "(010)", "contact_strains_percent": [-1.8, -2.5], "area_angstrom2": 97.6, "formula": "Ga59Ge109Hf46", "electron_barrier_eV": 0.68, "hole_barrier_eV": -0.03, "interface_energy_J_per_m2": 1.01, "rough_electron_barriers_at_the_semiconductors_upper_and_lower_faces_from_the_field_in_its_middle_eV": [0.55, 0.81], "depth_of_the_deepest_atom_whose_bonding_differs_from_the_bulks_angstrom": 4.1, "k_mesh": [4, 4, 1], "largest_force_eV_per_angstrom": 0.092, "relaxation_settled": true, "thickest_mixed_layer_angstrom": 2.5, "contact_atoms": 105, "contact_atoms_over_3.6_angstrom_from_the_semiconductors": 70, "structure_from_the_learned_potential": {"lattice_angstrom": [[-2.007, 10.427, 0.0], [-8.027, -6.951, 0.0], [-1.234, -6.181, 43.627]], "species": ["Ga", "Ga", "Ga", "Ga", "Ga", "Ga", "Ga", "Ga", "Hf", "Hf", "Hf", "Hf", "Ga", "Ga", "Ga", "Ge", "Hf", "Hf", "Hf", "Hf", "Ge", "Ge", "Ge", "Ge", "Ge", "Ge", "Ge", "Hf", "Ge", "Ge", "Ge", "Ge", "Ge", "Ge", "Ge", "Ge", "Ge", "Ge", "Ge", "Ge", "Ge", "Ge", "Ge", "Ge", "Ge", "Ge", "Ge", "Ge", "Ge", "Ge", "Ge", "Ge", "Ge", "Ge", "Ge", "Ge", "Ge", "Ge", "Ge", "Ge", "Ge", "Ge", "Ge", "Ge", "Ge", "Ge", "Ge", "Ge", "Ge", "Ge", "Ge", "Ge", "Ge", "Ge", "Ge", "Ge", "Ge", "Ge", "Ge", "Ge", "Ge", "Ge", "Ge", "Ge", "Ge", "Ge", "Ge", "Ge", "Ge", "Ge", "Ge", "Ge", "Ge", "Ge", "Ge", "Ge", "Ge", "Ge", "Ge", "Ge", "Ge", "Ge", "Ge", "Ge", "Ge", "Ge", "Ge", "Ge", "Ge", "Ge", "Ge", "Ge", "Ge", "Ge", "Ge", "Ge", "Ge", "Ge", "Hf", "Ge", "Ge", "Ge", "Ge", "Ge", "Ge", "Ge", "Ge", "Ge", "Ge", "Ge", "Hf", "Hf", "Hf", "Hf", "Ga", "Ga", "Ga", "Ga", "Ga", "Ga", "Ga", "Ga", "Hf", "Hf", "Hf", "Hf", "Ga", "Ga", "Ga", "Ga", "Hf", "Hf", "Hf", "Hf", "Ga", "Ga", "Ga", "Ga", "Ga", "Ga", "Ga", "Ga", "Hf", "Hf", "Hf", "Hf", "Ga", "Ga", "Ga", "Ga", "Hf", "Hf", "Hf", "Hf", "Ga", "Ga", "Ga", "Ga", "Ga", "Ga", "Ga", "Ga", "Hf", "Hf", "Hf", "Hf", "Ga", "Ga", "Ga", "Ga", "Hf", "Hf", "Hf", "Hf", "Ga", "Ga", "Ga", "Ga", "Ga", "Ga", "Ga", "Ga", "Hf", "Hf", "Hf", "Hf", "Ga", "Ga", "Ga", "Ga", "Hf", "Hf", "Hf", "Hf"], "cartesian_positions_angstrom": [[-5.67, -0.282, -16.005], [-2.646, 8.411, -15.893], [-6.647, 4.929, -15.884], [-1.61, 3.195, -15.865], [-3.67, 1.486, -15.846], [-4.689, 6.679, -15.783], [-7.684, -2.022, -15.729], [-8.657, 3.226, -15.704], [-1.202, 0.531, -14.865], [-6.123, 2.236, -14.812], [-5.145, -2.924, -14.79], [-2.228, 5.777, -14.771], [-8.74, 1.114, -14.222], [-3.932, -0.464, -14.201], [-7.714, -4.145, -14.04], [-4.907, 4.723, -13.984], [-3.041, 2.815, -13.436], [-4.077, 8.122, -13.417], [-6.807, -0.646, -13.401], [-7.793, 4.501, -13.184], [-0.988, 4.597, -12.703], [-2.049, 9.82, -12.546], [-4.973, 1.312, -12.336], [-6.187, 6.789, -12.266], [-2.379, 0.41, -12.182], [-7.433, 1.971, -12.118], [-2.176, 6.882, -11.999], [-6.695, -3.148, -11.497], [-5.499, 3.873, -11.292], [-4.536, -0.986, -11.234], [-1.555, 2.903, -10.964], [-7.999, -0.233, -10.903], [-4.237, 6.172, -10.858], [-7.608, -5.751, -10.853], [-6.03, -3.464, -8.813], [-4.068, -0.086, -8.767], [-5.983, 3.509, -8.748], [-7.942, -6.814, -8.61], [-2.015, 3.465, -8.583], [-4.1, 6.972, -8.543], [-8.033, -0.012, -8.48], [-5.981, 1.191, -7.83], [-2.039, 8.176, -7.843], [-2.048, 1.124, -7.818], [-7.939, 4.716, -7.771], [-7.993, -2.376, -7.767], [-4.116, -2.316, -7.763], [-4.032, 4.635, -7.762], [-8.027, -2.317, -5.325], [-2.007, 8.11, -5.325], [-6.02, 1.158, -5.325], [-8.027, 4.634, -5.325], [-2.007, 1.158, -5.325], [-4.013, 4.634, -5.325], [-4.013, -2.317, -5.325], [-6.02, -1.158, -4.506], [-8.027, 2.317, -4.506], [-4.013, 2.317, -4.506], [-6.02, 5.793, -4.506], [-8.027, -4.634, -4.506], [-2.007, 5.793, -4.506], [-2.007, -1.158, -4.506], [-6.02, -1.158, -2.048], [-8.027, 2.317, -2.048], [-4.013, 2.317, -2.048], [-6.02, 5.793, -2.048], [-8.027, -4.634, -2.048], [-2.007, 5.793, -2.048], [-2.007, -1.158, -2.048], [-4.013, 0.0, -1.229], [-6.02, 3.476, -1.229], [-2.007, 3.476, -1.229], [-4.013, 6.951, -1.229], [-6.02, -3.476, -1.229], [-8.027, 0.0, -1.229], [-2.007, 10.427, -1.229], [-4.013, 0.0, 1.229], [-6.02, 3.476, 1.229], [-2.007, 3.476, 1.229], [-4.013, 6.951, 1.229], [-6.02, -3.476, 1.229], [-8.027, 0.0, 1.229], [0.0, 0.0, 1.229], [-2.007, 1.158, 2.048], [-4.013, 4.634, 2.048], [-8.027, -2.317, 2.048], [-2.007, 8.11, 2.048], [-4.013, -2.317, 2.048], [-6.02, 1.158, 2.048], [-8.027, 4.634, 2.048], [-2.007, 1.158, 4.506], [-4.013, 4.634, 4.506], [-8.027, -2.317, 4.506], [-2.007, 8.11, 4.506], [-4.013, -2.317, 4.506], [-6.02, 1.158, 4.506], [-8.027, 4.634, 4.506], [-8.027, -4.634, 5.325], [-2.007, 5.793, 5.325], [-6.02, -1.158, 5.325], [-8.027, 2.317, 5.325], [-2.007, -1.158, 5.325], [-4.013, 2.317, 5.325], [-6.02, 5.793, 5.325], [-5.993, 5.787, 7.701], [-2.038, -1.111, 7.764], [-3.984, 2.314, 7.766], [-5.973, -1.12, 7.794], [-2.058, 5.83, 7.828], [-8.053, 2.221, 7.846], [-8.039, -4.688, 7.854], [-5.978, -3.477, 8.487], [-6.052, 3.483, 8.562], [-4.097, 7.027, 8.662], [-8.019, -0.133, 8.74], [-2.036, 10.337, 8.732], [-1.995, 3.522, 8.722], [-3.984, 0.024, 8.812], [-4.056, 2.21, 10.622], [-5.191, -3.789, 10.77], [-6.561, 4.274, 10.855], [-4.31, 7.73, 11.109], [-8.03, -1.046, 11.176], [-2.545, 9.724, 11.165], [-1.888, 3.765, 11.321], [-5.973, 0.562, 11.538], [-3.442, -0.253, 11.936], [-7.345, -3.973, 12.154], [-4.285, 4.617, 12.141], [-8.589, 1.555, 12.208], [-5.408, -2.06, 12.855], [-1.397, 1.368, 12.864], [-2.359, 6.488, 12.871], [-6.378, 2.944, 13.094], [-3.879, 2.199, 13.728], [-8.901, 3.965, 13.744], [-4.909, 7.425, 13.754], [-7.942, -1.265, 13.899], [-6.853, 5.684, 13.859], [-2.844, 9.192, 13.965], [-1.83, 3.972, 14.061], [-5.871, 0.442, 14.088], [-3.332, -0.454, 14.955], [-4.376, 4.794, 14.969], [-7.351, -3.922, 14.984], [-8.412, 1.332, 15.05], [-3.136, 7.162, 15.624], [-2.124, 1.925, 15.629], [-6.119, -1.579, 15.65], [-7.192, 3.753, 15.689], [-0.128, 0.187, 16.361], [-4.135, -3.311, 16.346], [-1.138, 5.416, 16.417], [-5.15, 1.955, 16.334], [-2.138, -1.494, 17.287], [-6.153, -4.954, 17.323], [-3.143, 3.719, 17.275], [-7.142, 0.251, 17.301], [-4.644, -0.608, 17.483], [-0.634, 2.857, 17.496], [-5.654, 4.598, 17.516], [-1.657, 8.074, 17.532], [-3.632, 6.267, 18.411], [-7.644, 2.795, 18.42], [-2.626, 1.055, 18.398], [-6.635, -2.415, 18.41], [-8.648, -0.692, 19.142], [-4.648, 2.778, 19.117], [-7.668, -5.915, 19.13], [-3.654, -2.43, 19.113], [-2.885, 9.117, 19.851], [-6.888, 5.645, 19.854], [-1.874, 3.906, 19.835], [-5.882, 0.428, 19.848], [-3.385, -0.376, 20.75], [-7.402, -3.85, 20.752], [-4.386, 4.834, 20.752], [-8.404, 1.363, 20.755], [-2.381, 6.57, 20.963], [-6.396, 3.097, 20.962], [-1.382, 1.362, 20.962], [-5.392, -2.114, 20.963], [-4.88, 7.38, 21.865], [-8.897, 3.908, 21.872], [-3.878, 2.167, 21.866], [-7.891, -1.308, 21.876], [-2.64, 4.517, 22.593], [-6.65, 1.044, 22.585], [-1.642, -0.696, 22.591], [-5.646, -4.163, 22.58], [-1.622, 8.009, 23.309], [-5.636, 4.534, 23.305], [-0.618, 2.796, 23.313], [-4.633, -0.678, 23.309], [-3.635, 6.337, 24.213], [-7.656, 2.852, 24.209], [-2.642, 1.122, 24.21], [-6.649, -2.355, 24.221], [-4.14, -3.22, 24.412], [-0.138, 0.24, 24.416], [-5.143, 1.987, 24.41], [-1.135, 5.46, 24.422], [-3.13, 3.662, 25.353], [-7.147, 0.183, 25.326], [-2.135, -1.556, 25.353], [-6.15, -5.018, 25.291], [-8.148, -3.272, 26.077], [-4.135, 0.205, 26.066], [-9.158, 1.908, 26.056], [-5.132, 5.423, 26.033], [-2.35, 6.509, 26.774], [-6.361, 3.046, 26.733], [-1.362, 1.297, 26.74], [-5.353, -2.164, 26.759]]}, "structure_relaxed_in_r2scan": {"lattice_angstrom": [[-2.007, 10.427, 0.0], [-8.027, -6.951, 0.0], [-1.214, -6.149, 43.677]], "species": ["Ga", "Ga", "Ga", "Ga", "Ga", "Ga", "Ga", "Ga", "Hf", "Hf", "Hf", "Hf", "Ga", "Ga", "Ga", "Ge", "Hf", "Hf", "Hf", "Hf", "Ge", "Ge", "Ge", "Ge", "Ge", "Ge", "Ge", "Hf", "Ge", "Ge", "Ge", "Ge", "Ge", "Ge", "Ge", "Ge", "Ge", "Ge", "Ge", "Ge", "Ge", "Ge", "Ge", "Ge", "Ge", "Ge", "Ge", "Ge", "Ge", "Ge", "Ge", "Ge", "Ge", "Ge", "Ge", "Ge", "Ge", "Ge", "Ge", "Ge", "Ge", "Ge", "Ge", "Ge", "Ge", "Ge", "Ge", "Ge", "Ge", "Ge", "Ge", "Ge", "Ge", "Ge", "Ge", "Ge", "Ge", "Ge", "Ge", "Ge", "Ge", "Ge", "Ge", "Ge", "Ge", "Ge", "Ge", "Ge", "Ge", "Ge", "Ge", "Ge", "Ge", "Ge", "Ge", "Ge", "Ge", "Ge", "Ge", "Ge", "Ge", "Ge", "Ge", "Ge", "Ge", "Ge", "Ge", "Ge", "Ge", "Ge", "Ge", "Ge", "Ge", "Ge", "Ge", "Ge", "Ge", "Ge", "Hf", "Ge", "Ge", "Ge", "Ge", "Ge", "Ge", "Ge", "Ge", "Ge", "Ge", "Ge", "Hf", "Hf", "Hf", "Hf", "Ga", "Ga", "Ga", "Ga", "Ga", "Ga", "Ga", "Ga", "Hf", "Hf", "Hf", "Hf", "Ga", "Ga", "Ga", "Ga", "Hf", "Hf", "Hf", "Hf", "Ga", "Ga", "Ga", "Ga", "Ga", "Ga", "Ga", "Ga", "Hf", "Hf", "Hf", "Hf", "Ga", "Ga", "Ga", "Ga", "Hf", "Hf", "Hf", "Hf", "Ga", "Ga", "Ga", "Ga", "Ga", "Ga", "Ga", "Ga", "Hf", "Hf", "Hf", "Hf", "Ga", "Ga", "Ga", "Ga", "Hf", "Hf", "Hf", "Hf", "Ga", "Ga", "Ga", "Ga", "Ga", "Ga", "Ga", "Ga", "Hf", "Hf", "Hf", "Hf", "Ga", "Ga", "Ga", "Ga", "Hf", "Hf", "Hf", "Hf"], "cartesian_positions_angstrom": [[-5.681, -0.329, -16.026], [-2.65, 8.368, -15.885], [-6.651, 4.871, -15.884], [-1.601, 3.154, -15.877], [-3.679, 1.444, -15.862], [-4.693, 6.639, -15.824], [-7.692, -2.052, -15.727], [-8.674, 3.182, -15.734], [-1.219, 0.47, -14.885], [-6.109, 2.192, -14.814], [-5.147, -2.981, -14.841], [-2.219, 5.726, -14.788], [-8.71, 1.102, -14.247], [-3.948, -0.509, -14.246], [-7.703, -4.182, -14.051], [-4.892, 4.687, -14.009], [-3.015, 2.788, -13.454], [-4.105, 8.005, -13.468], [-6.792, -0.705, -13.389], [-7.844, 4.419, -13.178], [-0.975, 4.525, -12.706], [-2.127, 9.807, -12.505], [-4.979, 1.368, -12.327], [-6.214, 6.667, -12.35], [-2.451, 0.331, -12.27], [-7.39, 1.944, -12.075], [-2.13, 6.937, -12.021], [-6.684, -3.148, -11.488], [-5.473, 3.954, -11.203], [-4.556, -0.87, -11.135], [-1.564, 2.852, -10.942], [-7.979, -0.192, -10.881], [-4.247, 6.256, -10.872], [-7.558, -5.719, -10.812], [-6.044, -3.432, -8.8], [-4.081, -0.054, -8.72], [-6.002, 3.552, -8.707], [-7.959, -6.8, -8.596], [-2.012, 3.491, -8.579], [-4.096, 6.996, -8.542], [-8.048, 0.013, -8.462], [-5.998, 1.218, -7.82], [-2.043, 8.191, -7.847], [-2.05, 1.147, -7.815], [-7.964, 4.742, -7.76], [-8.001, -2.354, -7.757], [-4.116, -2.303, -7.758], [-4.024, 4.656, -7.761], [-8.027, -2.317, -5.325], [-2.007, 8.11, -5.325], [-6.02, 1.158, -5.325], [-8.027, 4.634, -5.325], [-2.007, 1.158, -5.325], [-4.013, 4.634, -5.325], [-4.013, -2.317, -5.325], [-6.02, -1.158, -4.506], [-8.027, 2.317, -4.506], [-4.013, 2.317, -4.506], [-6.02, 5.793, -4.506], [-8.027, -4.634, -4.506], [-2.007, 5.793, -4.506], [-2.007, -1.158, -4.506], [-6.02, -1.158, -2.048], [-8.027, 2.317, -2.048], [-4.013, 2.317, -2.048], [-6.02, 5.793, -2.048], [-8.027, -4.634, -2.048], [-2.007, 5.793, -2.048], [-2.007, -1.158, -2.048], [-4.013, 0.0, -1.229], [-6.02, 3.476, -1.229], [-2.007, 3.476, -1.229], [-4.013, 6.951, -1.229], [-6.02, -3.476, -1.229], [-8.027, 0.0, -1.229], [-2.007, 10.427, -1.229], [-4.013, 0.0, 1.229], [-6.02, 3.476, 1.229], [-2.007, 3.476, 1.229], [-4.013, 6.951, 1.229], [-6.02, -3.476, 1.229], [-8.027, 0.0, 1.229], [0.0, 0.0, 1.229], [-2.007, 1.158, 2.048], [-4.013, 4.634, 2.048], [-8.027, -2.317, 2.048], [-2.007, 8.11, 2.048], [-4.013, -2.317, 2.048], [-6.02, 1.158, 2.048], [-8.027, 4.634, 2.048], [-2.007, 1.158, 4.506], [-4.013, 4.634, 4.506], [-8.027, -2.317, 4.506], [-2.007, 8.11, 4.506], [-4.013, -2.317, 4.506], [-6.02, 1.158, 4.506], [-8.027, 4.634, 4.506], [-8.027, -4.634, 5.325], [-2.007, 5.793, 5.325], [-6.02, -1.158, 5.325], [-8.027, 2.317, 5.325], [-2.007, -1.158, 5.325], [-4.013, 2.317, 5.325], [-6.02, 5.793, 5.325], [-6.006, 5.784, 7.699], [-2.07, -1.113, 7.755], [-3.99, 2.29, 7.758], [-5.975, -1.13, 7.785], [-2.073, 5.827, 7.825], [-8.055, 2.214, 7.863], [-8.058, -4.695, 7.863], [-5.994, -3.487, 8.471], [-6.048, 3.485, 8.548], [-4.111, 7.023, 8.659], [-8.023, -0.16, 8.724], [-2.062, 10.315, 8.711], [-2.002, 3.527, 8.696], [-4.004, 0.011, 8.799], [-4.023, 2.165, 10.602], [-5.222, -3.806, 10.746], [-6.485, 4.27, 10.838], [-4.412, 7.736, 11.122], [-8.005, -1.052, 11.169], [-2.553, 9.714, 11.161], [-1.857, 3.752, 11.281], [-5.978, 0.613, 11.474], [-3.411, -0.164, 12.019], [-7.328, -3.952, 12.164], [-4.262, 4.646, 12.159], [-8.546, 1.564, 12.184], [-5.358, -2.055, 12.863], [-1.349, 1.377, 12.919], [-2.322, 6.512, 12.879], [-6.343, 2.964, 13.124], [-3.849, 2.194, 13.706], [-8.879, 3.957, 13.743], [-4.914, 7.416, 13.761], [-7.903, -1.254, 13.896], [-6.81, 5.687, 13.864], [-2.824, 9.177, 13.965], [-1.78, 3.985, 14.028], [-5.841, 0.443, 14.054], [-3.297, -0.451, 14.963], [-4.344, 4.77, 14.963], [-7.322, -3.925, 14.981], [-8.388, 1.337, 15.034], [-3.138, 7.165, 15.623], [-2.158, 1.965, 15.649], [-6.124, -1.569, 15.672], [-7.198, 3.77, 15.705], [-0.135, 0.199, 16.333], [-4.121, -3.306, 16.343], [-1.136, 5.41, 16.383], [-5.164, 1.949, 16.299], [-2.135, -1.483, 17.292], [-6.146, -4.948, 17.341], [-3.146, 3.727, 17.297], [-7.145, 0.256, 17.306], [-4.638, -0.606, 17.469], [-0.631, 2.858, 17.487], [-5.642, 4.599, 17.512], [-1.647, 8.078, 17.514], [-3.636, 6.267, 18.42], [-7.652, 2.793, 18.435], [-2.63, 1.044, 18.421], [-6.646, -2.426, 18.424], [-8.655, -0.673, 19.138], [-4.659, 2.788, 19.115], [-7.672, -5.894, 19.126], [-3.657, -2.407, 19.118], [-2.863, 9.114, 19.848], [-6.871, 5.645, 19.857], [-1.856, 3.908, 19.835], [-5.866, 0.418, 19.849], [-3.381, -0.379, 20.764], [-7.397, -3.853, 20.767], [-4.378, 4.832, 20.764], [-8.398, 1.361, 20.768], [-2.377, 6.567, 20.958], [-6.388, 3.096, 20.961], [-1.374, 1.362, 20.958], [-5.387, -2.115, 20.96], [-4.862, 7.376, 21.872], [-8.882, 3.904, 21.873], [-3.86, 2.166, 21.868], [-7.876, -1.311, 21.881], [-2.656, 4.534, 22.611], [-6.668, 1.056, 22.6], [-1.651, -0.68, 22.603], [-5.663, -4.146, 22.597], [-1.635, 8.0, 23.301], [-5.643, 4.532, 23.295], [-0.629, 2.787, 23.3], [-4.64, -0.682, 23.302], [-3.633, 6.339, 24.246], [-7.661, 2.858, 24.233], [-2.641, 1.125, 24.228], [-6.654, -2.349, 24.248], [-4.131, -3.215, 24.402], [-0.134, 0.244, 24.407], [-5.144, 1.987, 24.396], [-1.136, 5.461, 24.422], [-3.151, 3.648, 25.4], [-7.159, 0.178, 25.359], [-2.146, -1.554, 25.394], [-6.156, -5.021, 25.324], [-8.167, -3.254, 26.089], [-4.136, 0.23, 26.075], [-9.193, 1.919, 26.055], [-5.153, 5.438, 26.043], [-2.329, 6.492, 26.806], [-6.333, 3.04, 26.725], [-1.337, 1.29, 26.739], [-5.329, -2.164, 26.763]]}}, {"contact_face": "(111)", "contact_strains_percent": [-1.2, -3.6], "area_angstrom2": 111.6, "formula": "Ga58Ge121Hf48", "electron_barrier_eV": 0.41, "hole_barrier_eV": 0.24, "interface_energy_J_per_m2": 0.79, "depth_of_the_deepest_atom_whose_bonding_differs_from_the_bulks_angstrom": 4.1, "k_mesh": [4, 2, 1], "largest_force_eV_per_angstrom": 0.069, "relaxation_settled": true, "thickest_mixed_layer_angstrom": 2.6, "contact_atoms": 106, "contact_atoms_over_3.6_angstrom_from_the_semiconductors": 70, "structure_from_the_learned_potential": {"lattice_angstrom": [[8.027, 0.0, 0.0], [0.0, 13.902, 0.0], [1.037, -2.546, 40.559]], "species": ["Ga", "Ga", "Ga", "Hf", "Hf", "Hf", "Ga", "Ga", "Ga", "Ga", "Ga", "Ga", "Hf", "Hf", "Hf", "Ga", "Ga", "Ga", "Hf", "Hf", "Hf", "Hf", "Ga", "Hf", "Ga", "Ga", "Hf", "Ge", "Ge", "Ge", "Ge", "Ge", "Hf", "Ge", "Ge", "Ge", "Ge", "Ge", "Ge", "Ge", "Hf", "Ge", "Ge", "Ge", "Ge", "Ge", "Ge", "Ge", "Ge", "Ge", "Ge", "Ge", "Ge", "Ge", "Ge", "Ge", "Ge", "Ge", "Ge", "Ge", "Ge", "Ge", "Ge", "Ge", "Ge", "Ge", "Ge", "Ge", "Ge", "Ge", "Ge", "Ge", "Ge", "Ge", "Ge", "Ge", "Ge", "Ge", "Ge", "Ge", "Ge", "Ge", "Ge", "Ge", "Ge", "Ge", "Ge", "Ge", "Ge", "Ge", "Ge", "Ge", "Ge", "Ge", "Ge", "Ge", "Ge", "Ge", "Ge", "Ge", "Ge", "Ge", "Ge", "Ge", "Ge", "Ge", "Ge", "Ge", "Ge", "Ge", "Ge", "Ge", "Ge", "Ge", "Ge", "Ge", "Ge", "Ge", "Ge", "Ge", "Ge", "Ge", "Ge", "Ge", "Ge", "Ge", "Ge", "Ge", "Ge", "Ge", "Ge", "Ge", "Ge", "Ge", "Ge", "Ge", "Ge", "Ge", "Hf", "Ge", "Ge", "Ge", "Ge", "Ge", "Ge", "Ge", "Ge", "Ge", "Ge", "Hf", "Hf", "Hf", "Ga", "Ge", "Hf", "Hf", "Hf", "Ge", "Ga", "Ga", "Hf", "Ga", "Hf", "Hf", "Ga", "Ga", "Ga", "Ga", "Ga", "Ga", "Hf", "Hf", "Hf", "Ga", "Ga", "Ga", "Ga", "Ga", "Ga", "Hf", "Hf", "Hf", "Ga", "Ga", "Ga", "Hf", "Hf", "Hf", "Ga", "Ga", "Ga", "Hf", "Hf", "Hf", "Ga", "Ga", "Ga", "Ga", "Ga", "Ga", "Hf", "Hf", "Hf", "Ga", "Ga", "Ga", "Ga", "Ga", "Ga", "Hf", "Hf", "Hf", "Ga", "Ga", "Ga", "Hf", "Hf", "Hf", "Ga", "Ga", "Ga", "Hf", "Hf", "Hf", "Ga", "Ga", "Ga"], "cartesian_positions_angstrom": [[0.2, 9.452, -16.188], [5.551, 4.808, -16.15], [2.893, 0.176, -16.103], [6.226, 7.545, -15.976], [3.562, 2.908, -15.855], [0.898, 12.163, -15.867], [2.32, 5.366, -15.767], [7.731, 0.722, -15.704], [4.985, 9.996, -15.725], [3.454, 7.822, -15.657], [6.156, 12.416, -15.65], [0.815, 3.142, -15.616], [1.014, 7.47, -14.379], [6.422, 2.78, -14.325], [3.772, 12.06, -14.242], [1.83, 10.072, -14.2], [7.1, 5.48, -14.068], [4.456, 0.827, -13.955], [4.267, 5.791, -13.821], [6.971, 10.331, -13.789], [1.706, 1.007, -13.687], [6.828, 13.569, -13.113], [6.331, 7.661, -13.197], [1.379, 4.38, -13.083], [3.902, 3.238, -13.043], [1.173, 12.192, -13.019], [3.952, 8.975, -12.967], [2.345, 6.78, -12.082], [7.95, 2.3, -11.991], [5.21, 11.672, -12.005], [0.354, 8.803, -11.861], [5.533, 1.672, -11.628], [6.184, 4.393, -11.586], [2.329, 10.462, -11.292], [3.088, 0.612, -11.109], [5.791, 9.421, -11.076], [0.032, 6.393, -11.022], [4.598, 6.632, -11.032], [0.562, 0.018, -10.982], [2.293, 3.004, -10.931], [7.744, 11.283, -10.751], [6.032, 3.579, -8.893], [2.052, 10.461, -8.724], [3.912, 0.056, -8.75], [5.987, 10.381, -8.611], [4.073, 6.924, -8.606], [0.094, 6.903, -8.573], [7.974, 0.072, -8.562], [2.022, 3.484, -8.506], [5.927, 1.285, -7.885], [0.017, 11.61, -7.809], [4.008, 11.652, -7.832], [2.069, 8.145, -7.823], [4.081, 4.61, -7.775], [7.992, 4.602, -7.764], [6.086, 8.069, -7.762], [1.986, 1.168, -7.718], [6.02, 8.11, -5.325], [2.007, 8.11, -5.325], [8.027, 11.585, -5.325], [6.02, 1.158, -5.325], [4.013, 11.585, -5.325], [2.007, 1.158, -5.325], [8.027, 4.634, -5.325], [4.013, 4.634, -5.325], [0.0, 9.268, -4.506], [4.013, 9.268, -4.506], [2.007, 12.744, -4.506], [0.0, 2.317, -4.506], [6.02, 12.744, -4.506], [4.013, 2.317, -4.506], [2.007, 5.793, -4.506], [6.02, 5.793, -4.506], [8.027, 9.268, -2.048], [4.013, 9.268, -2.048], [2.007, 12.744, -2.048], [8.027, 2.317, -2.048], [6.02, 12.744, -2.048], [4.013, 2.317, -2.048], [2.007, 5.793, -2.048], [6.02, 5.793, -2.048], [2.007, 10.427, -1.229], [6.02, 10.427, -1.229], [4.013, 13.902, -1.229], [2.007, 3.476, -1.229], [0.0, 13.902, -1.229], [6.02, 3.476, -1.229], [4.013, 6.951, -1.229], [0.0, 6.951, -1.229], [2.007, 10.427, 1.229], [6.02, 10.427, 1.229], [4.013, 13.902, 1.229], [2.007, 3.476, 1.229], [8.027, 13.902, 1.229], [6.02, 3.476, 1.229], [4.013, 6.951, 1.229], [8.027, 6.951, 1.229], [4.013, 11.585, 2.048], [0.0, 11.585, 2.048], [6.02, 1.158, 2.048], [4.013, 4.634, 2.048], [2.007, 1.158, 2.048], [0.0, 4.634, 2.048], [6.02, 8.11, 2.048], [2.007, 8.11, 2.048], [4.013, 11.585, 4.506], [8.027, 11.585, 4.506], [6.02, 1.158, 4.506], [4.013, 4.634, 4.506], [2.007, 1.158, 4.506], [8.027, 4.634, 4.506], [6.02, 8.11, 4.506], [2.007, 8.11, 4.506], [6.02, 12.744, 5.325], [2.007, 12.744, 5.325], [0.0, 2.317, 5.325], [6.02, 5.793, 5.325], [4.013, 2.317, 5.325], [2.007, 5.793, 5.325], [0.0, 9.268, 5.325], [4.013, 9.268, 5.325], [2.02, 5.794, 7.731], [0.019, 2.292, 7.754], [8.01, 9.271, 7.761], [6.042, 12.797, 7.761], [4.069, 2.332, 7.785], [3.964, 9.218, 7.828], [6.079, 5.771, 7.871], [2.137, 12.756, 7.893], [5.974, 10.457, 8.52], [2.027, 3.468, 8.529], [0.046, -0.005, 8.667], [4.013, 6.874, 8.682], [0.072, 7.001, 8.741], [6.07, 3.416, 8.72], [1.962, 10.352, 8.744], [4.146, 0.092, 8.769], [6.328, 8.327, 10.699], [0.892, 12.166, 10.8], [6.418, 10.972, 10.843], [1.939, 4.174, 10.878], [0.763, 1.252, 10.823], [3.443, 6.256, 11.006], [6.32, 2.602, 11.128], [0.786, 7.32, 11.256], [4.604, 0.509, 11.243], [2.166, 9.754, 11.306], [7.559, 5.095, 11.416], [3.505, 12.035, 11.42], [5.081, 4.746, 12.712], [7.724, 9.524, 12.744], [2.286, 0.208, 12.826], [5.596, 7.44, 12.999], [2.996, 2.873, 12.898], [0.304, 3.128, 13.159], [5.528, 12.406, 13.154], [2.8, 7.838, 13.171], [0.208, 12.13, 13.391], [7.49, 0.517, 12.977], [4.878, 9.774, 13.156], [5.25, 1.743, 13.76], [2.461, 5.191, 13.841], [2.593, 11.055, 13.903], [7.97, 6.38, 13.891], [6.494, 4.301, 14.992], [3.811, 13.636, 15.042], [1.1, 9.018, 15.051], [6.628, 8.49, 15.319], [4.095, 3.762, 15.397], [1.32, 13.142, 15.435], [4.768, 6.452, 15.562], [2.143, 1.892, 15.602], [7.46, 11.125, 15.77], [3.584, 8.938, 15.725], [6.256, 13.578, 15.731], [0.847, 4.318, 15.771], [7.422, 1.977, 15.71], [4.722, 11.29, 15.758], [1.996, 6.752, 15.88], [7.591, 6.372, 17.196], [2.278, 10.985, 17.218], [4.96, 1.712, 17.19], [0.227, 9.049, 17.57], [2.913, 13.677, 17.563], [5.582, 4.408, 17.528], [5.492, 9.398, 17.734], [0.132, 0.131, 17.736], [2.821, 4.748, 17.698], [5.084, 6.764, 18.319], [7.812, 11.411, 18.451], [2.432, 2.125, 18.352], [2.613, 7.958, 18.361], [5.292, 12.575, 18.342], [7.96, 3.306, 18.313], [3.734, 10.631, 19.506], [6.406, 1.368, 19.484], [1.05, 5.982, 19.468], [1.331, 9.956, 19.916], [4.004, 0.678, 19.902], [6.66, 5.322, 19.876], [7.35, 8.046, 20.121], [1.998, 12.686, 20.142], [4.67, 3.408, 20.112], [6.138, 10.519, 20.303], [0.79, 1.25, 20.288], [3.469, 5.88, 20.268], [4.59, 8.306, 20.38], [7.241, 12.962, 20.402], [1.899, 3.671, 20.364], [2.149, 7.93, 21.69], [4.842, 12.553, 21.761], [7.501, 3.292, 21.705], [2.836, 10.604, 22.075], [5.514, 1.33, 22.06], [0.157, 5.977, 22.015], [0.078, 10.958, 22.272], [2.751, 1.673, 22.253], [5.429, 6.31, 22.246], [7.68, 8.32, 22.872], [2.337, 12.951, 22.885], [5.004, 3.683, 22.868], [5.231, 9.55, 22.882], [7.906, 0.251, 22.882], [2.531, 4.89, 22.853], [6.343, 12.218, 24.038], [0.958, 2.92, 23.96], [3.643, 7.576, 23.892]]}, "structure_relaxed_in_r2scan": {"lattice_angstrom": [[8.027, 0.0, 0.0], [0.0, 13.902, 0.0], [1.071, -2.602, 40.532]], "species": ["Ga", "Ga", "Ga", "Hf", "Hf", "Hf", "Ga", "Ga", "Ga", "Ga", "Ga", "Ga", "Hf", "Hf", "Hf", "Ga", "Ga", "Ga", "Hf", "Hf", "Hf", "Hf", "Ga", "Hf", "Ga", "Ga", "Hf", "Ge", "Ge", "Ge", "Ge", "Ge", "Hf", "Ge", "Ge", "Ge", "Ge", "Ge", "Ge", "Ge", "Hf", "Ge", "Ge", "Ge", "Ge", "Ge", "Ge", "Ge", "Ge", "Ge", "Ge", "Ge", "Ge", "Ge", "Ge", "Ge", "Ge", "Ge", "Ge", "Ge", "Ge", "Ge", "Ge", "Ge", "Ge", "Ge", "Ge", "Ge", "Ge", "Ge", "Ge", "Ge", "Ge", "Ge", "Ge", "Ge", "Ge", "Ge", "Ge", "Ge", "Ge", "Ge", "Ge", "Ge", "Ge", "Ge", "Ge", "Ge", "Ge", "Ge", "Ge", "Ge", "Ge", "Ge", "Ge", "Ge", "Ge", "Ge", "Ge", "Ge", "Ge", "Ge", "Ge", "Ge", "Ge", "Ge", "Ge", "Ge", "Ge", "Ge", "Ge", "Ge", "Ge", "Ge", "Ge", "Ge", "Ge", "Ge", "Ge", "Ge", "Ge", "Ge", "Ge", "Ge", "Ge", "Ge", "Ge", "Ge", "Ge", "Ge", "Ge", "Ge", "Ge", "Ge", "Ge", "Ge", "Ge", "Ge", "Hf", "Ge", "Ge", "Ge", "Ge", "Ge", "Ge", "Ge", "Ge", "Ge", "Ge", "Hf", "Hf", "Hf", "Ga", "Ge", "Hf", "Hf", "Hf", "Ge", "Ga", "Ga", "Hf", "Ga", "Hf", "Hf", "Ga", "Ga", "Ga", "Ga", "Ga", "Ga", "Hf", "Hf", "Hf", "Ga", "Ga", "Ga", "Ga", "Ga", "Ga", "Hf", "Hf", "Hf", "Ga", "Ga", "Ga", "Hf", "Hf", "Hf", "Ga", "Ga", "Ga", "Hf", "Hf", "Hf", "Ga", "Ga", "Ga", "Ga", "Ga", "Ga", "Hf", "Hf", "Hf", "Ga", "Ga", "Ga", "Ga", "Ga", "Ga", "Hf", "Hf", "Hf", "Ga", "Ga", "Ga", "Hf", "Hf", "Hf", "Ga", "Ga", "Ga", "Hf", "Hf", "Hf", "Ga", "Ga", "Ga"], "cartesian_positions_angstrom": [[0.171, 9.446, -16.13], [5.511, 4.817, -16.104], [2.837, 0.188, -16.042], [6.19, 7.557, -15.946], [3.548, 2.896, -15.834], [0.873, 12.148, -15.823], [2.315, 5.376, -15.722], [7.748, 0.725, -15.657], [4.96, 10.015, -15.653], [3.427, 7.826, -15.582], [6.119, 12.432, -15.581], [0.817, 3.142, -15.583], [1.006, 7.44, -14.294], [6.434, 2.787, -14.312], [3.756, 12.056, -14.122], [1.846, 10.042, -14.197], [7.071, 5.467, -14.049], [4.497, 0.822, -14.02], [4.268, 5.791, -13.748], [6.958, 10.306, -13.704], [1.748, 1.008, -13.543], [6.815, 13.565, -13.072], [6.368, 7.626, -13.124], [1.364, 4.332, -13.081], [3.916, 3.205, -13.069], [1.141, 12.157, -13.011], [3.965, 8.972, -12.89], [2.321, 6.711, -12.004], [7.904, 2.32, -11.946], [5.222, 11.694, -11.904], [0.493, 8.855, -11.855], [5.506, 1.67, -11.637], [6.138, 4.356, -11.565], [2.436, 10.554, -11.274], [3.111, 0.474, -11.11], [5.857, 9.415, -11.053], [0.037, 6.312, -11.035], [4.584, 6.661, -11.038], [0.52, 0.026, -10.978], [2.323, 2.942, -10.954], [7.806, 11.284, -10.696], [6.008, 3.594, -8.874], [2.06, 10.463, -8.723], [3.923, 0.05, -8.732], [5.997, 10.364, -8.608], [4.078, 6.927, -8.596], [0.091, 6.902, -8.6], [7.993, 0.092, -8.558], [2.007, 3.463, -8.527], [5.933, 1.298, -7.888], [0.037, 11.617, -7.808], [4.01, 11.648, -7.832], [2.062, 8.141, -7.837], [4.061, 4.608, -7.772], [7.982, 4.6, -7.768], [6.095, 8.061, -7.766], [2.006, 1.162, -7.714], [6.02, 8.11, -5.325], [2.007, 8.11, -5.325], [8.027, 11.585, -5.325], [6.02, 1.158, -5.325], [4.013, 11.585, -5.325], [2.007, 1.158, -5.325], [8.027, 4.634, -5.325], [4.013, 4.634, -5.325], [0.0, 9.268, -4.506], [4.013, 9.268, -4.506], [2.007, 12.744, -4.506], [0.0, 2.317, -4.506], [6.02, 12.744, -4.506], [4.013, 2.317, -4.506], [2.007, 5.793, -4.506], [6.02, 5.793, -4.506], [8.027, 9.268, -2.048], [4.013, 9.268, -2.048], [2.007, 12.744, -2.048], [8.027, 2.317, -2.048], [6.02, 12.744, -2.048], [4.013, 2.317, -2.048], [2.007, 5.793, -2.048], [6.02, 5.793, -2.048], [2.007, 10.427, -1.229], [6.02, 10.427, -1.229], [4.013, 13.902, -1.229], [2.007, 3.476, -1.229], [0.0, 13.902, -1.229], [6.02, 3.476, -1.229], [4.013, 6.951, -1.229], [0.0, 6.951, -1.229], [2.007, 10.427, 1.229], [6.02, 10.427, 1.229], [4.013, 13.902, 1.229], [2.007, 3.476, 1.229], [8.027, 13.902, 1.229], [6.02, 3.476, 1.229], [4.013, 6.951, 1.229], [8.027, 6.951, 1.229], [4.013, 11.585, 2.048], [0.0, 11.585, 2.048], [6.02, 1.158, 2.048], [4.013, 4.634, 2.048], [2.007, 1.158, 2.048], [0.0, 4.634, 2.048], [6.02, 8.11, 2.048], [2.007, 8.11, 2.048], [4.013, 11.585, 4.506], [8.027, 11.585, 4.506], [6.02, 1.158, 4.506], [4.013, 4.634, 4.506], [2.007, 1.158, 4.506], [8.027, 4.634, 4.506], [6.02, 8.11, 4.506], [2.007, 8.11, 4.506], [6.02, 12.744, 5.325], [2.007, 12.744, 5.325], [0.0, 2.317, 5.325], [6.02, 5.793, 5.325], [4.013, 2.317, 5.325], [2.007, 5.793, 5.325], [0.0, 9.268, 5.325], [4.013, 9.268, 5.325], [2.025, 5.77, 7.721], [0.01, 2.285, 7.754], [8.012, 9.272, 7.772], [6.01, 12.778, 7.751], [4.059, 2.328, 7.784], [3.983, 9.213, 7.819], [6.089, 5.762, 7.886], [2.126, 12.775, 7.913], [5.979, 10.463, 8.537], [2.015, 3.445, 8.525], [-0.015, 0.007, 8.675], [4.008, 6.862, 8.643], [0.094, 6.991, 8.712], [6.062, 3.404, 8.715], [1.987, 10.342, 8.728], [4.144, 0.102, 8.779], [6.307, 8.392, 10.708], [1.013, 12.213, 10.71], [6.45, 11.023, 10.871], [1.894, 4.166, 10.853], [0.599, 1.219, 10.971], [3.374, 6.272, 10.947], [6.317, 2.595, 11.118], [0.81, 7.348, 11.191], [4.7, 0.462, 11.226], [2.195, 9.766, 11.299], [7.545, 5.14, 11.387], [3.586, 12.008, 11.392], [5.056, 4.797, 12.639], [7.776, 9.529, 12.732], [2.316, 0.23, 12.783], [5.613, 7.474, 13.0], [2.99, 2.924, 12.867], [0.295, 3.178, 13.133], [5.585, 12.492, 13.145], [2.842, 7.866, 13.135], [0.248, 12.151, 13.278], [7.664, 0.614, 13.518], [5.001, 9.848, 13.361], [5.248, 1.763, 13.679], [2.502, 5.222, 13.904], [2.61, 11.077, 13.828], [7.986, 6.408, 13.816], [6.476, 4.374, 14.926], [3.809, 13.648, 15.021], [1.123, 9.041, 15.046], [6.633, 8.49, 15.292], [4.098, 3.757, 15.385], [1.324, 13.137, 15.404], [4.764, 6.467, 15.571], [2.099, 1.911, 15.557], [7.449, 11.141, 15.694], [3.606, 8.962, 15.694], [6.25, 13.619, 15.742], [0.828, 4.357, 15.768], [7.36, 2.085, 15.781], [4.716, 11.328, 15.767], [1.99, 6.788, 15.873], [7.581, 6.385, 17.195], [2.287, 10.984, 17.2], [4.934, 1.716, 17.19], [0.214, 9.05, 17.561], [2.901, 13.685, 17.553], [5.591, 4.407, 17.508], [5.493, 9.41, 17.715], [0.138, 0.131, 17.717], [2.827, 4.752, 17.677], [5.078, 6.776, 18.328], [7.795, 11.422, 18.397], [2.41, 2.139, 18.324], [2.596, 7.962, 18.36], [5.279, 12.586, 18.35], [7.949, 3.317, 18.342], [3.732, 10.622, 19.508], [6.399, 1.346, 19.484], [1.049, 5.972, 19.46], [1.304, 9.954, 19.909], [3.971, 0.682, 19.897], [6.641, 5.323, 19.883], [7.338, 8.03, 20.138], [1.992, 12.673, 20.152], [4.665, 3.396, 20.121], [6.156, 10.514, 20.291], [0.805, 1.246, 20.272], [3.484, 5.878, 20.256], [4.583, 8.301, 20.391], [7.254, 12.949, 20.403], [1.907, 3.664, 20.373], [2.15, 7.901, 21.7], [4.857, 12.531, 21.751], [7.52, 3.266, 21.718], [2.854, 10.563, 22.07], [5.536, 1.297, 22.041], [0.173, 5.948, 22.006], [0.107, 10.905, 22.289], [2.774, 1.632, 22.262], [5.45, 6.269, 22.259], [7.686, 8.272, 22.906], [2.352, 12.914, 22.87], [5.02, 3.649, 22.878], [5.241, 9.517, 22.903], [7.922, 0.218, 22.899], [2.539, 4.848, 22.871], [6.363, 12.166, 24.002], [0.971, 2.866, 23.976], [3.658, 7.519, 23.877]]}}], "notes_on_the_results": {"notes": ["the chemical potentials given are in the middle of the range that the two crystals allow; the search could add or remove atoms at those, as if from a reservoir, and the interface energy includes what that gained; had the two crystals been their only source, with pure elements left over, the same cells would give about 1.3 J/m², or less if those elements reacted in turn", "at hole barriers under 0.02 eV the Fermi level is inside r²SCAN's own valence band, whose holes may hold the barrier up", "in 3 of its 4 cells the two crystals have mixed, so the interface isn't abrupt: the barrier there is that of the mixed layer found, and not of the contact's own crystal and face, and the interface energy includes the heat of that reaction, as far as this thin cell and short search let it go"]}, "run_times": ["structure search with the learned potential PET-MAD, 5 runs (142 to 230 atoms): 934 to 1,410 s each on 16 vCPUs (AMD EPYC).", "r²SCAN relaxation in our DFT code, 4 runs (199 to 230 atoms): 349 to 1,664 s each on 60 vCPUs (AMD EPYC, Intel Xeon).", "r²SCAN single point in our DFT code (199 atoms): 846 s on 60 vCPUs (AMD EPYC).", "r²SCAN single point in our DFT code, 3 runs (214 to 230 atoms): 259 to 512 s each on 60 vCPUs (AMD EPYC)."]}